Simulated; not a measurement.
{"formula": "C15H13BrO3S", "space_group": "P2_1", "property": "refractive index and optical absorption", "method": {"name": "r²SCAN+rVV10 by independent particles, moved to HSE06's gap, without excitons, local fields, phonons or spin–orbit coupling", "program": "dft", "known_error": "In our tests on three crystals of molecules or rare-gas atoms the refractive index was 6 to 9% too high, partly because their relaxed cells are denser than the measured ones."}, "notes": ["Local fields, which are strong in a molecule or a molecular ion, would lower the index most along its bonds, and can halve the birefringence, though they hardly changed a carbonate's.", "The onsets rest on HSE06's gap, which is too narrow in such crystals, and leave out excitons, which lower a real edge and so take back much of that error, or reverse it. In our two tests, that gap lay 0.3 and 0.4 eV above the measured edge of absorption.", "Coordinates of k are in the reciprocal axes of the conventional cell."], "caution": "Some of these results are doubtful; see the notes after them.", "structure": {"cell": {"a": 5.118, "b": 8.983, "c": 14.758, "beta": 94.41}, "sites": [["C", "2a", 0.0142, 0, 0.3704], ["C", "2a", 0.0466, 0.5715, 0.3553], ["C", "2a", 0.0781, 0.6662, 0.1754], ["C", "2a", 0.0878, 0.7234, 0.0888], ["C", "2a", 0.1608, 0.4608, 0.7083], ["C", "2a", 0.2141, 0.1152, 0.362], ["C", "2a", 0.2565, 0.7141, 0.2459], ["C", "2a", 0.2855, 0.2115, 0.2947], ["C", "2a", 0.2769, 0.8293, 0.0703], ["C", "2a", 0.3685, 0.3709, 0.699], ["C", "2a", 0.4041, 0.7761, 0.5908], ["C", "2a", 0.4491, 0.8206, 0.2281], ["C", "2a", 0.4557, 0.8764, 0.1393], ["C", "2a", 0.4712, 0.9817, 0.9632], ["C", "2a", 0.5026, 0.3023, 0.3209], ["H", "2a", 0.0497, 0.1858, 0.966], ["H", "2a", 0.0694, 0.0844, 0.8117], ["H", "2a", 0.0443, 0.4671, 0.3173], ["H", "2a", 0.0809, 0.5478, 0.4274], ["H", "2a", 0.1405, 0.1293, 0.6577], ["H", "2a", 0.1168, 0.5037, 0.7737], ["H", "2a", 0.2436, 0.8306, 0.5517], ["H", "2a", 0.3335, 0.4334, 0.0229], ["H", "2a", 0.4003, 0.3323, 0.631], ["H", "2a", 0.3985, 0.4591, 0.8736], ["H", "2a", 0.4186, 0.8844, 0.7231], ["H", "2a", 0.4417, 1.0071, 0.8911], ["H", "2a", 0.4576, 0.084, 1.0029], ["O", "2a", -0.0028, 0.4374, 0.5553], ["O", "2a", 0.2579, 0.664, 0.3322], ["O", "2a", 0.2717, 0.8788, 0.9827], ["S", "2a", 0.4215, 0.1422, 0.4589], ["Br", "2a", 0.1119, 0.2394, 0.1779]], "relaxed_in": "r²SCAN+rVV10", "starting_structure": "a measured one from the Crystallography Open Database"}, "values": {"refractive_index_at_long_wavelengths": 1.94, "electronic_permittivity": 3.75, "refractive_index_at_589_nm": 2.15, "refractive_index_at_589_nm_by_polarisation": {"at 33° from c": 1.93, "along b": 2.02, "at 37° from a": 2.47}, "birefringence_at_long_wavelengths": 0.298, "birefringence_at_589_nm": 0.545, "abbe_number": null, "onset_of_direct_absorption_at_1_per_μm_eV": 2.52, "onset_above_band_gap_eV": 0.0, "onset_of_direct_absorption_at_10_per_μm_eV": 2.54, "direct_absorption_at_589_nm_per_μm": 0, "efficiency_of_an_ideal_solar_cell_0.5_μm_thick_by_direct_absorption_percent": 9.0}, "ground_state": {"method": "r²SCAN+rVV10", "program": "dft", "energy_above_hull_meV_per_atom": 263, "magnetic_order": "none"}, "notes_on_the_results": {"notes": ["Every transition is moved up by 0.67 eV, which makes the least direct gap 2.52 eV, as in HSE06. That is also its band gap.", "The transition across r²SCAN+rVV10's least direct gap, at a point near k = (0.5, 0.27, −0.46), is weak: its Kane energy 2|p|²/m is 0.43 eV, as a mean over polarisations. The first transition at that point whose mean Kane energy is 1 eV or more lies 1.35 eV higher. But absorption is strong just above that gap, so the transition across the least direct gap doesn't describe the edge.", "Some polarisation reaches 1 per μm at 2.52 eV, but from 2.96 to 3.28 eV none does, and only at 3.46 eV do they all. The first polarisation lies at 25° from a and the last along c, 68° apart. In between, the strongest absorption falls back to 0.00 per μm, at 3.03 eV.", "Up to 10 eV, the mean ε₂, smoothed by 0.1 eV, has 6 peaks, of which the lowest in energy and the most prominent are 4.4 at 2.7 eV, 3.7 at 3.8 eV, 2.4 at 6.6 eV and 2.6 at 8.4 eV.", "The mean index rises by 0.7688 from 656 to 486 nm, for an Abbe number of 1.5, which doesn't count, since the crystal absorbs at or near those wavelengths.", "Sunlight (AM1.5G) offers 5.9 mA/cm² above the band gap of 2.52 eV, of which a film 500 nm thick on a mirror, with no reflection at its front, absorbs 4.4. With only the radiative loss of a perfect absorber with that gap, a film's efficiency would be 9.0%.", "A weaker band lies below the main absorption, and the onset at 1 per μm may be either's.", "The remaining notes are on the crystal's structure and ground state.", "Its volume ends 6% smaller than in the measured structure from which it began. The calculation leaves out thermal and zero-point expansion.", "In our tests on crystals of molecules, so narrow a gap in r²SCAN+rVV10 was typically 25 to 40% narrower than HSE06's, which may itself be too narrow."]}, "run_times": {"this_property": ["HSE06 single point with band energies (66 atoms, 20 k-points, bands at 8 k-points): 2.3 min on 32 vCPUs (Intel Xeon).", "r²SCAN+rVV10 single point with independent-particle optics (66 atoms, 24 k-points, 266 bands, k·p interpolation between the k-points): 52 s on 16 vCPUs (AMD EPYC).", "r²SCAN+rVV10 single point with independent-particle optics (66 atoms, 24 k-points, 1 k-point for the optics, 86 empty bands): 42 s on 16 vCPUs (Intel Xeon).", "Together these used 1.7 vCPU-hours."]}}